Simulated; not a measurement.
{"formula": "GaPaCl5", "space_group": "C2/c", "property": "effective masses", "method": {"name": "r²SCAN+rVV10 without spin–orbit coupling or phonons, as the bare bands' conductivity masses, averaged over each edge's carriers at 300 K", "program": "The DFT code and BoltzTraP2 26.3.1"}, "notes": ["A carrier's mass is the harmonic mean over directions.", "The distance to the next band is the least at one k-point, among the states within 0.1 eV of the edge.", "The moments are held in their order, which a real crystal may have lost at 300 K. Another order, even of nearly the same energy, can halve or double a heavy mass.", "Values are capped at 50 mₑ. A heavier mass is only rough, and the interpolation's noise can make it far too light.", "In reality an actinide's 5f bands are much changed by spin–orbit coupling and by correlation, which are left out, so the figures for any edge that is made of them are only a rough guide.", "Coordinates of k are in the reciprocal axes of the conventional cell.", "The remaining notes are on the crystal's structure and ground state.", "Few compounds of Pa have been made, so a missing competing phase is likelier than usual.", "A partly filled 5f shell has several states in r²SCAN, and a calculation can end in one that is up to 0.1 eV per atom above the lowest, with another gap and another ranking of the magnetic orders.", "r²SCAN puts the filled 5f levels of protactinium too high and the empty ones too low, so the real gap may be much wider than r²SCAN's, as it was by 1.5 to 2 eV in our tests of three dioxides.", "With spin–orbit coupling a gap in r²SCAN+rVV10 is usually too narrow, so it needn't be nearer the real one than the gap without.", "r²SCAN+rVV10 can choose the wrong magnetic order, or give one to a crystal that really has none."], "caution": "Some of these results are doubtful; see the notes after them.", "structure": {"cell": {"a": 11.48, "b": 7.945, "c": 10.628, "beta": 114.47}, "sites": [["Ga", "4e", 0, 0.4912, 0.25], ["Pa", "4a", 0, 0, 0], ["Cl", "4e", 0, 0.0858, 0.25], ["Cl", "8f", 0.0906, 0.3025, 0.9974], ["Cl", "8f", 0.2281, 0.1213, 0.633]], "relaxed_in": "r²SCAN+rVV10", "starting_structure": "a calculated one from the Alexandria database"}, "values": {"electron_mass_mₑ": "over 50", "electron_masses_by_direction_mₑ": {"at 14° from a": "over 50", "across that direction": "over 50"}, "electron_density_of_states_mass_mₑ": 21, "effective_density_of_conduction_states_at_300_K_per_cm3": 2.5e+21, "conduction_bottom_at": "zone-boundary point k = (0.5, 0.5, 0)", "distance_to_the_next_conduction_band_of_its_spin_eV": 0.12, "hole_mass_mₑ": "over 50", "hole_masses_by_direction_mₑ": {"along b": "over 50", "along a": "over 50", "normal to the ab plane": "over 50"}, "hole_density_of_states_mass_mₑ": 29, "effective_density_of_valence_states_at_300_K_per_cm3": 4e+21, "valence_top_at": "zone-boundary point k = (1, 0, −0.5)", "distance_to_the_next_valence_band_of_its_spin_eV": 1.95}, "ground_state": {"method": "r²SCAN+rVV10", "program": "dft", "energy_above_hull_meV_per_atom": 126, "magnetic_order": "antiferromagnetic", "kind_of_order_is_decided_in_this_method": false}, "notes_on_the_results": {"notes": ["Electrons, whose edge lies at the zone-boundary point k = (0.5, 0.5, 0): 420 mₑ at 14° from a and 150 across that direction, with a harmonic mean of 190. Their density-of-states mass, with all bands and valleys, is 21.4 mₑ. At the edge's own wavevector, the next band of its spin lies 0.19 eV higher. Among the states within 0.1 eV of the edge, that vertical distance falls to about 0.12 eV.", "The valence band comes within 0.02 eV of its top at the zone-boundary point k = (0.5, 0.5, 0) too.", "Holes, whose edge lies at the zone-boundary point k = (1, 0, −0.5): 2000 mₑ along b, 3100 along a and 35000 normal to the ab plane, with a harmonic mean of 3600. Their band comes within 0.02 eV of that edge at the zone-boundary point k = (0.5, 0.5, 0), where the gap counts as direct. Their density-of-states mass, with all bands and valleys, is 29.3 mₑ. At the edge's own wavevector, the next band of its spin lies 2.16 eV lower. Among the states within 0.1 eV of the edge, that vertical distance falls to about 1.95 eV.", "HSE06 puts the conduction bottom at zone-boundary point k = (1, 0, −0.5), so the electrons' masses may differ from these.", "The gap of these bands, 1.15 eV, is well under HSE06's, 3.29, so their edges may be other states than the real ones, or have other shapes.", "The remaining notes are on the crystal's structure and ground state.", "The crystal's relaxation moved far from the starting structure.", "The ground state's moments on protactinium are the spins alone, without the orbital moments that spin–orbit coupling brings. The real moments on protactinium, and their order, may be quite different, or they may vanish.", "The magnetic order is undecided, since the lowest states are too close to rank with confidence.", "The gap depends on the order: in r²SCAN+rVV10 and on the same k-points, another state, with a net moment of 1.0 μB per formula unit, has a gap that is 0.13 eV narrower."], "on_the_method": {"known_error": "We have no test on magnets or on bands as narrow as its electrons' and holes', whose masses depend strongly on the functional, and whose real carriers often hop as small polarons."}}, "run_times": {"this_property": ["r²SCAN+rVV10 single point with band energies, 5 runs (14 atoms, 98 k-points, spin-polarised): from 25 s (bands at 1 k-point) to 80 s (bands at 320 k-points) on 16 vCPUs (Intel Xeon), summing to 4.0 min.", "BoltzTraP2, band interpolation and Boltzmann transport (14 atoms, 14 bands, 74 irreducible k-points): 4 s on 4 vCPUs (AMD EPYC).", "Together these used 63 vCPU-minutes."]}}